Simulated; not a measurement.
{"formula": "Cs2LiBi", "space_group": "Cmcm", "property": "spin–orbit splittings at the band edges", "method": {"name": "r²SCAN with spin–orbit coupling", "program": "dft", "known_error": "In our tests on 11 semiconductors with no atom heavier than tellurium, r²SCAN's split-off energies were typically 5% under the measured ones (in Carrier and Wei, arXiv:cond-mat/0403409), while its gaps are usually too narrow, and its spin splittings have had only one test against measurement (Sakano et al., arXiv:1205.3005)."}, "notes": ["The bands, and so the gap, were made self-consistent with spin–orbit coupling, with no atom moved.", "The crystal has an inversion, which with time reversal keeps every level twofold, so no band's spins are split.", "Coordinates of k are in the reciprocal axes of the conventional cell.", "The remaining notes are on the crystal's structure and ground state.", "The ground state's two gaps alone don't show whether spin–orbit coupling has inverted the bands.", "Without spin–orbit coupling, the gap in r²SCAN+rVV10 of a compound of Pb, Bi or Po can be far wider than the real one, as it is in PbTe and Bi₂Te₃.", "With spin–orbit coupling a gap in r²SCAN+rVV10 is usually too narrow, unless the bands are inverted, so it needn't be nearer the real one than the gap without."], "caution": "Some of these results are doubtful; see the notes after them.", "structure": {"cell": {"a": 11.761, "b": 8.918, "c": 6.791}, "sites": [["Cs", "8g", 0.167, 0.3619, 0.25], ["Li", "4a", 0, 0, 0], ["Bi", "4c", 0, 0.7591, 0.25]], "relaxed_in": "r²SCAN+rVV10", "starting_structure": "a calculated one, made by putting other elements into a structure from the Materials Project or the Crystallography Open Database and relaxing it with the learned potential PET-OMat"}, "values": {"r²SCAN_gap_without_the_coupling_eV": 1.04, "r²SCAN_gap_with_the_coupling_eV": 0.73, "valence_top_at": "near k = (0, 0.42, 0.42)", "conduction_bottom_at": "Γ", "valence_spin_splitting_meV": 0, "valence_spin_splitting_coefficient_α_eV_Å": 0, "conduction_spin_splitting_meV": 0, "conduction_spin_splitting_coefficient_α_eV_Å": 0}, "ground_state": {"method": "r²SCAN+rVV10", "program": "dft", "energy_above_hull_meV_per_atom": 2, "magnetic_order": "none"}, "notes_on_the_results": {"notes": ["In so narrow a gap the coupling may have inverted the bands, which this calculation doesn't check.", "Without the coupling, neither edge is a threefold level that lies clear of the other bands, so no split-off energy is given."]}, "run_times": {"this_property": ["r²SCAN single point, 2 runs (8 atoms): 5 s (36 k-points) and 20 s (144 k-points) on 4 vCPUs.", "r²SCAN single point with band energies, 2 runs (8 atoms, 36 k-points): 9 s (bands at 57 k-points) and 15 s (bands at 15 k-points) on 4 vCPUs.", "r²SCAN+SOC single point with band energies (8 atoms, 36 k-points, with a search for the band edges over many further k-points): 11 s on 16 vCPUs (Intel Xeon).", "Together these used 6.2 vCPU-minutes."]}}